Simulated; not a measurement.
{"material": "amorphous AlTaO₄ on InP", "family": "amorphous insulators on silicon, germanium and other cubic channels", "design": {"channel": "InP", "host": "Ta", "guest": "Al", "share": 0.5, "nitrogen": 0}, "what": "one periodic stack of amorphous AlTaO₄ and InP(001), with two interfaces", "formula": "Al25In48Ta25O112P40", "method": "A stack is periodic, with two abrupt interfaces on InP(001), and has no native oxide, interlayer, hydrogen or fixed charge. Both of the channel's faces end in In. The insulator has just enough extra anions to take the electrons of the faces' cut bonds. The insulator was melted and quenched between the faces by the learned potential PET-MAD, with every mass set to 25 u, under restraints that keep the channel whole, its back bonds free of anions, the anions apart and the film unpolarised. Then r²SCAN relaxed it for up to about eight steps at one k-point, with the channel's inner planes held, and lined up the two sides by the potentials at their atoms. The insulator's edges are medians over 6 cells of the glass alone, which PET-MAD quenched and r²SCAN relaxed. They are from PBE0 with 1/ε∞ of exact exchange, in one snapshot of PET-MAD's zero-point and 300 K vibrations. The channel's edges are HSE06's at r²SCAN's lattice, with the valence edge raised as spin–orbit coupling raises r²SCAN's. The code is our DFT code, but for the channel's lattice and spin–orbit shift and the glass's ε∞, which are VASP's.", "check_against_measurements": {"summary": "This method failed its check, against internal photoemission from one group on 12 channels and photoemission from seven groups on silicon. Between channels, a change in the insulator's conduction edge over the channel's valence edge was 0.68 eV off (root mean square), where 0.5 was allowed and predicting no change gives 0.70. A change of insulator was 0.69 eV off for electrons, against 0.64, and 0.87 for holes, against 0.92. Without silica, both were about twice as far off as predicting no change. Against internal photoemission, the conduction edges of insulators other than silica lay 0.5 eV too low on silicon, on average, and 0.5 eV too high on germanium. Barriers for holes were 0.7 eV too high on average, and Al₂O₃'s and HfO₂'s on silicon 0.9 to 2.3 eV too high. Nine of the alloy channels weren't compared, SiGe among them. The channel's gap, which the barrier for electrons subtracts, is unchecked, as are the density, the permittivity and the bonds.", "properties": {}}, "caveats": ["The potential feels no long-range field, and it sets where the ions near the interface end up, and so the interface's dipole. Melting eight pairs again in r²SCAN moved their mean barriers by up to 0.7 eV, and the standard errors leave that out.", "A stack has a gap if r²SCAN gives it over 0.3 eV at its one k-point. The others are averaged in, and the mean is unsound if they are the majority.", "By our own rule, a cell is partly crystallised if its cations' strongest Bragg peak is over half a perfect crystal's. Glassy ones have 0.15 to 0.4 of it, and some lie between.", "The hybrid's gaps of these glasses can miss those of real films by about 2 eV either way. Silica's is 9.9 eV against a measured 8.9 (Afanas'ev and Stesmans, 2000)."], "against_photoemission": "This very pair wasn't compared. In the check's Al₂O₃ on InP, the insulator's conduction edge over the channel's valence edge is within 0.1 eV of one group's measured value, and the barrier for holes is 1.08 eV above what follows from that group's gap of the insulator. This design may miss by another amount.", "this_stack": {"electron_barrier_ev": 2.001, "hole_barrier_ev": 3.03, "r2scan_gap_at_one_k_point_ev": 1.663}, "mean_of_all_stacks": {"electron_barrier_ev": 2.459, "hole_barrier_ev": 2.573, "percent_with_a_gap": 100.0}, "partly_crystallised": false, "strongest_bragg_peak_of_the_cations": 0.184, "mean_atom_of_the_channel_faces": {"bonds_to_insulator_anions": 2.562, "bonds_to_insulator_cations": 0.312, "bonds_along_the_face": 0.0, "share_with_under_four_bonds": 0.0}, "largest_force_left_ev_angstrom": 0.135, "quench_ps": 14.1, "structure_from_learned_potential": {"lattice_angstrom": [[11.81, 0.0, 0.0], [0.0, 11.81, 0.0], [0.0, 0.0, 33.083]], "sites_fractional": [["In", 0.9721, 0.9534, 0.4421], ["In", 0.2795, 0.2737, 0.4355], ["In", 0.966, 0.4718, 0.4433], ["In", 0.294, 0.7886, 0.4528], ["In", 0.5905, 0.959, 0.4602], ["In", 0.7515, 0.2374, 0.4453], ["In", 0.5087, 0.5015, 0.4406], ["In", 0.7473, 0.7002, 0.4686], ["P", 0.1252, 0.3866, 0.3992], ["P", 0.3887, 0.1119, 0.4068], ["P", 0.1379, 0.8677, 0.4037], ["P", 0.3938, 0.6476, 0.4019], ["P", 0.622, 0.3593, 0.3995], ["P", 0.8864, 0.1192, 0.4021], ["P", 0.6575, 0.858, 0.3995], ["P", 0.8622, 0.6229, 0.405], ["In", 0.0046, 0.2513, 0.3564], ["In", 0.2532, 0.0059, 0.3589], ["In", 0.9984, 0.7436, 0.3593], ["In", 0.2592, 0.5154, 0.3581], ["In", 0.4924, 0.2401, 0.3564], ["In", 0.7529, 0.0031, 0.3565], ["In", 0.513, 0.7636, 0.3555], ["In", 0.7458, 0.4962, 0.3577], ["P", 0.125, 0.125, 0.3124], ["P", 0.375, 0.375, 0.3124], ["P", 0.125, 0.625, 0.3124], ["P", 0.375, 0.875, 0.3124], ["P", 0.625, 0.125, 0.3124], ["P", 0.875, 0.375, 0.3124], ["P", 0.625, 0.625, 0.3124], ["P", 0.875, 0.875, 0.3124], ["In", 0.0, 0.0, 0.2677], ["In", 0.25, 0.25, 0.2677], ["In", 0.0, 0.5, 0.2677], ["In", 0.25, 0.75, 0.2677], ["In", 0.5, 0.0, 0.2677], ["In", 0.75, 0.25, 0.2677], ["In", 0.5, 0.5, 0.2677], ["In", 0.75, 0.75, 0.2677], ["P", 0.125, 0.375, 0.2231], ["P", 0.375, 0.125, 0.2231], ["P", 0.125, 0.875, 0.2231], ["P", 0.375, 0.625, 0.2231], ["P", 0.625, 0.375, 0.2231], ["P", 0.875, 0.125, 0.2231], ["P", 0.625, 0.875, 0.2231], ["P", 0.875, 0.625, 0.2231], ["In", 0.0, 0.25, 0.1785], ["In", 0.25, 0.0, 0.1785], ["In", 0.0, 0.75, 0.1785], ["In", 0.25, 0.5, 0.1785], ["In", 0.5, 0.25, 0.1785], ["In", 0.75, 0.0, 0.1785], ["In", 0.5, 0.75, 0.1785], ["In", 0.75, 0.5, 0.1785], ["P", 0.125, 0.125, 0.1339], ["P", 0.375, 0.375, 0.1339], ["P", 0.125, 0.625, 0.1339], ["P", 0.375, 0.875, 0.1339], ["P", 0.625, 0.125, 0.1339], ["P", 0.875, 0.375, 0.1339], ["P", 0.625, 0.625, 0.1339], ["P", 0.875, 0.875, 0.1339], ["In", 0.9959, 0.0002, 0.0879], ["In", 0.2438, 0.2589, 0.091], ["In", 0.9993, 0.496, 0.0878], ["In", 0.253, 0.7451, 0.0895], ["In", 0.5059, 0.9963, 0.0891], ["In", 0.7561, 0.2483, 0.0869], ["In", 0.4937, 0.5051, 0.088], ["In", 0.7476, 0.7543, 0.0883], ["P", 0.1202, 0.3686, 0.0435], ["P", 0.3892, 0.1441, 0.0508], ["P", 0.127, 0.8714, 0.0464], ["P", 0.3625, 0.6205, 0.0411], ["P", 0.628, 0.382, 0.0458], ["P", 0.8805, 0.1242, 0.0392], ["P", 0.6294, 0.88, 0.0393], ["P", 0.866, 0.6229, 0.0432], ["In", 0.0172, 0.2366, 0.9871], ["In", 0.2538, 0.0217, 0.0166], ["In", 0.0038, 0.7374, 0.0023], ["In", 0.2371, 0.4789, 0.9886], ["In", 0.5074, 0.2619, 0.9991], ["In", 0.7372, 0.0283, 0.9906], ["In", 0.4976, 0.7488, 0.0006], ["In", 0.7135, 0.5318, 0.998], ["O", 0.1946, 0.3131, 0.4889], ["Ta", 0.2851, 0.726, 0.6606], ["O", 0.3369, 0.0233, 0.9576], ["Al", 0.2236, 0.7103, 0.8397], ["O", 0.2407, 0.1281, 0.6259], ["O", 0.9253, 0.1083, 0.7547], ["O", 0.6609, 0.4296, 0.8485], ["O", 0.6473, 0.2171, 0.6936], ["O", 0.0533, 0.5152, 0.4985], ["O", 0.6834, 0.3535, 0.773], ["O", 0.0719, 0.251, 0.7062], ["O", 0.8249, 0.5445, 0.6351], ["O", 0.7134, 0.0846, 0.4773], ["O", 0.9893, 0.3518, 0.6288], ["Ta", 0.4797, 0.8166, 0.8844], ["O", 0.5365, 0.8709, 0.5685], ["Ta", 0.0269, 0.8084, 0.78], ["Al", 0.1956, 0.2338, 0.5335], ["O", 0.8824, 0.8529, 0.9743], ["O", 0.5749, 0.0892, 0.9702], ["O", 0.8946, 0.9013, 0.7134], ["Al", 0.5057, 0.78, 0.5301], ["O", 0.1194, 0.9513, 0.583], ["O", 0.0495, 0.9447, 0.5002], ["Ta", 0.6156, 0.3489, 0.7234], ["O", 0.5719, 0.6128, 0.8056], ["Ta", 0.2944, 0.4765, 0.7802], ["Ta", 0.973, 0.2875, 0.5766], ["O", 0.9877, 0.7943, 0.6335], ["O", 0.781, 0.556, 0.7747], ["Ta", 0.8984, 0.8828, 0.919], ["O", 0.1236, 0.3511, 0.5631], ["O", 0.2484, 0.0797, 0.5215], ["O", 0.4299, 0.7448, 0.6836], ["O", 0.4718, 0.447, 0.9009], ["O", 0.1238, 0.3619, 0.9561], ["Ta", 0.3596, 0.1877, 0.7617], ["Ta", 0.1879, 0.9903, 0.9287], ["Ta", 0.2217, 0.4924, 0.4925], ["O", 0.9797, 0.7095, 0.8278], ["Al", 0.0636, 0.7191, 0.5952], ["O", 0.2232, 0.5781, 0.8142], ["O", 0.3406, 0.5637, 0.6675], ["O", 0.6033, 0.3115, 0.9476], ["Al", 0.207, 0.6897, 0.9335], ["O", 0.3843, 0.8683, 0.5035], ["Al", 0.0897, 0.6045, 0.7174], ["O", 0.3545, 0.4312, 0.4613], ["O", 0.5208, 0.6458, 0.8875], ["O", 0.6507, 0.5315, 0.4778], ["O", 0.0002, 0.6859, 0.7461], ["O", 0.8686, 0.5199, 0.8517], ["O", 0.8669, 0.9402, 0.5533], ["O", 0.3161, 0.2701, 0.5642], ["O", 0.7991, 0.9729, 0.6322], ["O", 0.1129, 0.1384, 0.7875], ["O", 0.6075, 0.6311, 0.7175], ["Al", 0.6655, 0.6494, 0.7663], ["O", 0.4654, 0.0777, 0.7304], ["O", 0.4778, 0.2905, 0.7476], ["O", 0.1594, 0.4803, 0.7362], ["O", 0.2346, 0.6387, 0.4753], ["O", 0.1202, 0.6359, 0.972], ["Ta", 0.0884, 0.0833, 0.7323], ["O", 0.3748, 0.3542, 0.9694], ["O", 0.4072, 0.4562, 0.5999], ["O", 0.7238, 0.0184, 0.7951], ["O", 0.2711, 0.3152, 0.7792], ["Ta", 0.978, 0.1919, 0.8099], ["Ta", 0.1108, 0.3357, 0.8986], ["O", 0.4222, 0.062, 0.5762], ["O", 0.8769, 0.3898, 0.5508], ["O", 0.0141, 0.2068, 0.9197], ["Al", 0.4675, 0.0616, 0.9354], ["Al", 0.9405, 0.8561, 0.5217], ["O", 0.0625, 0.2803, 0.8461], ["O", 0.4563, 0.9846, 0.8873], ["O", 0.705, 0.9947, 0.7174], ["Al", 0.8897, 0.1474, 0.8985], ["O", 0.0894, 0.9313, 0.7474], ["Ta", 0.5305, 0.5181, 0.8475], ["Ta", 0.7357, 0.8823, 0.82], ["O", 0.0436, 0.5193, 0.676], ["O", 0.8766, 0.827, 0.4744], ["O", 0.6696, 0.285, 0.5096], ["Ta", 0.1424, 0.3759, 0.6874], ["Ta", 0.8632, 0.8571, 0.6617], ["Al", 0.1123, 0.0261, 0.5369], ["O", 0.1831, 0.7083, 0.7013], ["O", 0.3478, 0.7713, 0.8595], ["O", 0.414, 0.4472, 0.8199], ["O", 0.5941, 0.846, 0.8466], ["O", 0.2648, 0.3307, 0.8901], ["O", 0.0598, 0.0339, 0.674], ["Al", 0.9622, 0.4989, 0.6314], ["O", 0.9184, 0.0977, 0.8491], ["Al", 0.5516, 0.996, 0.5919], ["Ta", 0.982, 0.6204, 0.8733], ["O", 0.2235, 0.8381, 0.9378], ["Al", 0.8068, 0.038, 0.584], ["O", 0.5052, 0.4486, 0.6919], ["O", 0.0393, 0.9407, 0.9071], ["Al", 0.5216, 0.545, 0.5805], ["Ta", 0.7004, 0.5865, 0.6653], ["Ta", 0.1661, 0.9956, 0.6349], ["Ta", 0.7496, 0.3437, 0.9328], ["Al", 0.636, 0.1396, 0.5191], ["O", 0.1446, 0.6807, 0.8841], ["Al", 0.4694, 0.5696, 0.9323], ["O", 0.4816, 0.6449, 0.5461], ["O", 0.8956, 0.8976, 0.7928], ["O", 0.1653, 0.8066, 0.8067], ["O", 0.2375, 0.0605, 0.8819], ["O", 0.758, 0.7406, 0.668], ["Ta", 0.5857, 0.0687, 0.6954], ["Ta", 0.7351, 0.4392, 0.5173], ["Al", 0.3642, 0.1777, 0.602], ["O", 0.5519, 0.0152, 0.6442], ["Ta", 0.7893, 0.438, 0.8104], ["O", 0.8002, 0.2628, 0.8873], ["Ta", 0.3876, 0.4006, 0.6557], ["O", 0.0087, 0.7366, 0.5439], ["O", 0.4375, 0.2563, 0.6384], ["O", 0.8427, 0.287, 0.9719], ["O", 0.3254, 0.5994, 0.9418], ["O", 0.3857, 0.5637, 0.7481], ["Al", 0.261, 0.4061, 0.5815], ["O", 0.9253, 0.7152, 0.9134], ["O", 0.2212, 0.3932, 0.6338], ["O", 0.8406, 0.3752, 0.4694], ["O", 0.7683, 0.4994, 0.9391], ["O", 0.4337, 0.1859, 0.9041], ["O", 0.719, 0.4482, 0.696], ["O", 0.3837, 0.1266, 0.813], ["O", 0.0612, 0.1644, 0.5439], ["O", 0.247, 0.1124, 0.7288], ["O", 0.2667, 0.5109, 0.5436], ["O", 0.269, 0.8926, 0.6543], ["O", 0.6094, 0.796, 0.4907], ["Al", 0.373, 0.0993, 0.8643], ["O", 0.0572, 0.4817, 0.8898], ["O", 0.832, 0.5862, 0.5154], ["O", 0.8306, 0.0368, 0.9302], ["Al", 0.9699, 0.587, 0.5363], ["O", 0.8773, 0.1673, 0.5884], ["O", 0.8056, 0.8694, 0.8727], ["Al", 0.3936, 0.327, 0.9172], ["O", 0.4916, 0.8168, 0.9408], ["O", 0.2936, 0.3376, 0.6996], ["Al", 0.385, 0.0132, 0.5256], ["O", 0.8957, 0.327, 0.7955], ["O", 0.5061, 0.0722, 0.5019], ["O", 0.6372, 0.468, 0.5592], ["O", 0.5617, 0.599, 0.9728], ["Al", 0.8261, 0.9918, 0.7515], ["O", 0.6641, 0.078, 0.5677], ["O", 0.0128, 0.5734, 0.5889], ["O", 0.1276, 0.0759, 0.9734], ["O", 0.5847, 0.5841, 0.6287], ["O", 0.2047, 0.7062, 0.6107], ["Al", 0.4586, 0.6075, 0.704], ["O", 0.7116, 0.7835, 0.7775]]}, "structure_after_r2scan": {"lattice_angstrom": [[11.81, 0.0, 0.0], [0.0, 11.81, 0.0], [0.0, 0.0, 33.083]], "sites_fractional": [["In", 0.9702, 0.9506, 0.4436], ["In", 0.2779, 0.2701, 0.4361], ["In", 0.9618, 0.466, 0.4445], ["In", 0.2887, 0.7807, 0.45], ["In", 0.5927, 0.9573, 0.4612], ["In", 0.7512, 0.2341, 0.4463], ["In", 0.5067, 0.4956, 0.4413], ["In", 0.7452, 0.6979, 0.4698], ["P", 0.1246, 0.3854, 0.4], ["P", 0.3879, 0.1097, 0.4073], ["P", 0.1339, 0.8676, 0.4036], ["P", 0.3965, 0.6438, 0.4016], ["P", 0.6214, 0.3556, 0.4003], ["P", 0.8877, 0.118, 0.403], ["P", 0.6591, 0.8568, 0.4007], ["P", 0.8601, 0.6195, 0.4065], ["In", 0.0043, 0.2505, 0.3566], ["In", 0.2527, 0.0058, 0.3589], ["In", 0.9964, 0.7423, 0.3596], ["In", 0.2589, 0.5144, 0.3583], ["In", 0.4902, 0.2379, 0.3566], ["In", 0.7527, 0.0033, 0.357], ["In", 0.5143, 0.7644, 0.3557], ["In", 0.7439, 0.4945, 0.3581], ["P", 0.125, 0.125, 0.3124], ["P", 0.375, 0.375, 0.3124], ["P", 0.125, 0.625, 0.3124], ["P", 0.375, 0.875, 0.3124], ["P", 0.625, 0.125, 0.3124], ["P", 0.875, 0.375, 0.3124], ["P", 0.625, 0.625, 0.3124], ["P", 0.875, 0.875, 0.3124], ["In", 0.0, 0.0, 0.2677], ["In", 0.25, 0.25, 0.2677], ["In", 0.0, 0.5, 0.2677], ["In", 0.25, 0.75, 0.2677], ["In", 0.5, 0.0, 0.2677], ["In", 0.75, 0.25, 0.2677], ["In", 0.5, 0.5, 0.2677], ["In", 0.75, 0.75, 0.2677], ["P", 0.125, 0.375, 0.2231], ["P", 0.375, 0.125, 0.2231], ["P", 0.125, 0.875, 0.2231], ["P", 0.375, 0.625, 0.2231], ["P", 0.625, 0.375, 0.2231], ["P", 0.875, 0.125, 0.2231], ["P", 0.625, 0.875, 0.2231], ["P", 0.875, 0.625, 0.2231], ["In", 0.0, 0.25, 0.1785], ["In", 0.25, 0.0, 0.1785], ["In", 0.0, 0.75, 0.1785], ["In", 0.25, 0.5, 0.1785], ["In", 0.5, 0.25, 0.1785], ["In", 0.75, 0.0, 0.1785], ["In", 0.5, 0.75, 0.1785], ["In", 0.75, 0.5, 0.1785], ["P", 0.125, 0.125, 0.1339], ["P", 0.375, 0.375, 0.1339], ["P", 0.125, 0.625, 0.1339], ["P", 0.375, 0.875, 0.1339], ["P", 0.625, 0.125, 0.1339], ["P", 0.875, 0.375, 0.1339], ["P", 0.625, 0.625, 0.1339], ["P", 0.875, 0.875, 0.1339], ["In", 0.9941, 0.0014, 0.088], ["In", 0.2434, 0.259, 0.0913], ["In", 0.9983, 0.4971, 0.0882], ["In", 0.2516, 0.7454, 0.0896], ["In", 0.5046, 0.9966, 0.0893], ["In", 0.7548, 0.2494, 0.087], ["In", 0.4929, 0.5056, 0.0882], ["In", 0.7466, 0.7546, 0.0882], ["P", 0.1163, 0.3669, 0.0442], ["P", 0.3878, 0.1441, 0.0506], ["P", 0.1234, 0.87, 0.0462], ["P", 0.3582, 0.6177, 0.0412], ["P", 0.6256, 0.3822, 0.0455], ["P", 0.8757, 0.1233, 0.0388], ["P", 0.6255, 0.8781, 0.0391], ["P", 0.8627, 0.6209, 0.043], ["In", 0.0113, 0.236, 0.9882], ["In", 0.2512, 0.0202, 0.0174], ["In", 0.9988, 0.7374, 0.0023], ["In", 0.2316, 0.4777, 0.9899], ["In", 0.5038, 0.2618, 0.9989], ["In", 0.7316, 0.0245, 0.9914], ["In", 0.4919, 0.7459, 0.0009], ["In", 0.7099, 0.5309, 0.9974], ["O", 0.1903, 0.3066, 0.4896], ["Ta", 0.2814, 0.7324, 0.6633], ["O", 0.3313, 0.0203, 0.9585], ["Al", 0.214, 0.7075, 0.8405], ["O", 0.2378, 0.135, 0.626], ["O", 0.9163, 0.1059, 0.7553], ["O", 0.6545, 0.4247, 0.8502], ["O", 0.6394, 0.2071, 0.6966], ["O", 0.0473, 0.5092, 0.4997], ["O", 0.6653, 0.3637, 0.7726], ["O", 0.0619, 0.2512, 0.7067], ["O", 0.8162, 0.5401, 0.6337], ["O", 0.7149, 0.0834, 0.4793], ["O", 0.9902, 0.3516, 0.6316], ["Ta", 0.4708, 0.8146, 0.8848], ["O", 0.491, 0.895, 0.5617], ["Ta", 0.0205, 0.8087, 0.7812], ["Al", 0.1947, 0.2317, 0.5352], ["O", 0.873, 0.8544, 0.9758], ["O", 0.5698, 0.0853, 0.9701], ["O", 0.8915, 0.8972, 0.7152], ["Al", 0.4933, 0.7814, 0.5272], ["O", 0.1173, 0.9484, 0.5858], ["O", 0.0465, 0.9449, 0.5025], ["Ta", 0.6042, 0.3455, 0.7226], ["O", 0.5726, 0.6056, 0.806], ["Ta", 0.2846, 0.476, 0.7801], ["Ta", 0.9715, 0.2825, 0.5788], ["O", 0.9816, 0.7864, 0.6353], ["O", 0.7814, 0.5553, 0.7738], ["Ta", 0.8898, 0.8823, 0.9204], ["O", 0.1172, 0.3517, 0.5636], ["O", 0.2541, 0.0725, 0.5264], ["O", 0.4236, 0.7502, 0.6888], ["O", 0.4647, 0.4448, 0.9012], ["O", 0.1173, 0.3606, 0.9567], ["Ta", 0.3503, 0.1835, 0.7621], ["Ta", 0.1805, 0.9891, 0.9302], ["Ta", 0.2156, 0.4869, 0.4915], ["O", 0.9727, 0.7107, 0.8296], ["Al", 0.0616, 0.7176, 0.5965], ["O", 0.2106, 0.5766, 0.8139], ["O", 0.3389, 0.5714, 0.6683], ["O", 0.6, 0.3101, 0.9477], ["Al", 0.2011, 0.6882, 0.9343], ["O", 0.3785, 0.8598, 0.4987], ["Al", 0.0821, 0.6054, 0.7178], ["O", 0.3531, 0.4255, 0.4629], ["O", 0.5149, 0.6435, 0.8872], ["O", 0.6465, 0.5279, 0.48], ["O", 0.9947, 0.6851, 0.7477], ["O", 0.8601, 0.5207, 0.8514], ["O", 0.8626, 0.9306, 0.5565], ["O", 0.311, 0.2796, 0.5651], ["O", 0.7941, 0.9667, 0.6346], ["O", 0.1037, 0.1443, 0.7874], ["O", 0.6035, 0.6267, 0.7185], ["Al", 0.6641, 0.6464, 0.7667], ["O", 0.4581, 0.0711, 0.7315], ["O", 0.4662, 0.2851, 0.746], ["O", 0.1506, 0.48, 0.7355], ["O", 0.2223, 0.6286, 0.4703], ["O", 0.1157, 0.6334, 0.973], ["Ta", 0.0774, 0.0845, 0.7329], ["O", 0.3682, 0.3537, 0.9697], ["O", 0.3982, 0.4625, 0.6002], ["O", 0.7171, 0.0171, 0.7968], ["O", 0.2647, 0.3138, 0.7788], ["Ta", 0.9682, 0.1919, 0.811], ["Ta", 0.1025, 0.335, 0.8996], ["O", 0.4295, 0.0848, 0.5777], ["O", 0.8702, 0.3809, 0.5546], ["O", 0.0096, 0.2034, 0.9205], ["Al", 0.461, 0.0592, 0.9359], ["Al", 0.9391, 0.8542, 0.5234], ["O", 0.049, 0.2832, 0.8468], ["O", 0.4467, 0.9824, 0.8878], ["O", 0.6973, 0.9845, 0.7198], ["Al", 0.8847, 0.1457, 0.8989], ["O", 0.0833, 0.9338, 0.7493], ["Ta", 0.5236, 0.5145, 0.848], ["Ta", 0.7276, 0.8806, 0.8214], ["O", 0.0305, 0.5229, 0.6768], ["O", 0.8752, 0.8245, 0.4762], ["O", 0.6646, 0.2828, 0.5127], ["Ta", 0.1268, 0.3768, 0.6858], ["Ta", 0.8597, 0.8514, 0.6636], ["Al", 0.1165, 0.0219, 0.539], ["O", 0.1764, 0.7101, 0.7027], ["O", 0.339, 0.7666, 0.8603], ["O", 0.4044, 0.449, 0.8202], ["O", 0.5851, 0.8442, 0.8471], ["O", 0.2565, 0.3313, 0.8902], ["O", 0.0558, 0.0333, 0.6744], ["Al", 0.9549, 0.4984, 0.6313], ["O", 0.9149, 0.0936, 0.8498], ["Al", 0.5452, 0.0024, 0.5927], ["Ta", 0.9729, 0.62, 0.8748], ["O", 0.2157, 0.8365, 0.9397], ["Al", 0.8063, 0.0321, 0.5863], ["O", 0.4947, 0.4498, 0.6941], ["O", 0.0316, 0.9381, 0.9092], ["Al", 0.5157, 0.5462, 0.5814], ["Ta", 0.6944, 0.5818, 0.6655], ["Ta", 0.1664, 0.001, 0.6362], ["Ta", 0.7449, 0.3445, 0.9319], ["Al", 0.634, 0.1364, 0.5204], ["O", 0.1369, 0.6775, 0.885], ["Al", 0.4641, 0.5683, 0.9323], ["O", 0.4791, 0.6518, 0.5489], ["O", 0.8892, 0.897, 0.7946], ["O", 0.1582, 0.8073, 0.8081], ["O", 0.2283, 0.0603, 0.8833], ["O", 0.756, 0.7341, 0.6705], ["Ta", 0.5793, 0.0589, 0.697], ["Ta", 0.7295, 0.4363, 0.5193], ["Al", 0.3614, 0.1905, 0.603], ["O", 0.5492, 0.005, 0.6451], ["Ta", 0.7791, 0.439, 0.8107], ["O", 0.7967, 0.2608, 0.887], ["Ta", 0.3767, 0.4074, 0.6565], ["O", 0.0086, 0.7346, 0.5452], ["O", 0.4339, 0.2652, 0.6404], ["O", 0.838, 0.2902, 0.9714], ["O", 0.3208, 0.5997, 0.9418], ["O", 0.3768, 0.5657, 0.7495], ["Al", 0.2528, 0.4149, 0.581], ["O", 0.9177, 0.7136, 0.9155], ["O", 0.2131, 0.406, 0.6335], ["O", 0.8365, 0.3716, 0.4722], ["O", 0.7639, 0.5003, 0.9384], ["O", 0.4245, 0.1842, 0.9051], ["O", 0.7097, 0.4396, 0.6936], ["O", 0.3746, 0.1256, 0.814], ["O", 0.063, 0.16, 0.5467], ["O", 0.2374, 0.112, 0.7288], ["O", 0.2581, 0.5173, 0.5425], ["O", 0.2696, 0.8992, 0.6561], ["O", 0.6111, 0.7966, 0.4938], ["Al", 0.3634, 0.0975, 0.8653], ["O", 0.0461, 0.4804, 0.8919], ["O", 0.8291, 0.5819, 0.5182], ["O", 0.8237, 0.0371, 0.9307], ["Al", 0.9687, 0.5859, 0.5371], ["O", 0.8808, 0.1591, 0.5921], ["O", 0.7966, 0.8669, 0.8741], ["Al", 0.3847, 0.326, 0.9175], ["O", 0.4871, 0.814, 0.9408], ["O", 0.2796, 0.3402, 0.698], ["Al", 0.3939, 0.0007, 0.5305], ["O", 0.8794, 0.3234, 0.7957], ["O", 0.5067, 0.0665, 0.5028], ["O", 0.6307, 0.4675, 0.5612], ["O", 0.5565, 0.5968, 0.9728], ["Al", 0.8195, 0.9873, 0.7531], ["O", 0.665, 0.0705, 0.5689], ["O", 0.0116, 0.5713, 0.5898], ["O", 0.1222, 0.0747, 0.975], ["O", 0.5765, 0.5869, 0.6298], ["O", 0.2017, 0.7092, 0.6133], ["Al", 0.4534, 0.6098, 0.7061], ["O", 0.7063, 0.7814, 0.7788]]}, "definitions": "The barrier for holes is the channel's valence edge less the insulator's, and that for electrons is the insulator's conduction edge less the channel's. By our own rule, the glass's valence edge passes over one filled level for every 20 anions, which in oxides usually puts it 0.2 to 0.7 eV under the highest, and with nitrogen can put it further. Its conduction edge passes over up to as many empty levels that are spread over fewer than ten atoms.", "run_times": ["r²SCAN and HSE06 on the channel's crystal in our DFT code (8 atoms): 28 s on 16 vCPUs (AMD EPYC).", "melt, quench and vibrations of the glass with PET-MAD, 6 runs (108 atoms): 1,697 to 1,790 s each on 4 vCPUs (AMD EPYC).", "r²SCAN relaxation of the glass in our DFT code, 6 runs (108 atoms): 125 to 575 s each on 16 vCPUs (AMD EPYC).", "levels of the glass in our DFT code, once with HSE06 and twice with dielectric-dependent PBE0, 6 runs (108 atoms): 189 to 618 s each on 16 vCPUs (AMD EPYC, Intel Xeon).", "melt and quench of the insulator on the channel with PET-MAD, 10 runs (250 atoms): 1,145 to 1,664 s each on 16 vCPUs (AMD EPYC).", "r²SCAN relaxation of the stack in our DFT code, 10 runs (250 atoms): 210 to 561 s each on 16 vCPUs (AMD EPYC, Intel Xeon)."]}